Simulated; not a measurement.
{"formula": "Ag3NbSe2S2", "space_group": "Cmm2", "property": "point defect", "of": {"defect": "Nb vacancy"}, "method": {"name": "r²SCAN+rVV10 supercell at one k-point, searched from several starting structures in PBEsol, corrected for its size, and set against HSE06's band edges", "program": "VASP 6.6.1, with our DFT code for the band edges and the permittivity, and pydefect 0.10.1 for the correction", "known_error": "This sort of defect wasn't checked systematically, but donors' levels deeper than 0.1 eV were 0.4 eV from measured ones on average, and anion vacancies' 0.6 eV, and localised holes were up to 0.8 eV too deep; formation energies were 0.5 eV off for Schottky and Frenkel pairs, nearly all in halides, and a like calculation of neutral oxygen vacancies was 0.8 eV off."}, "notes": ["Charges from +3 to −5 were calculated, in a supercell of 48 atoms whose images lie 10.7 Å apart. There, at one mean-value k-point, away from Γ, VASP relaxed 67 defect structures with PBEsol, and then, with r²SCAN+rVV10, the best at each charge that the defect held. A relaxation stops, often at its first step in the second functional, once it is predicted to gain under 4 meV more in the first or 8 meV in the second, and that gain is counted. One that runs out of steps may have up to 50 meV left. The size correction (after Kumagai and Oba) uses a static permittivity of 5.5 to 5.7 by axis.", "At a charge of −3 or above, the vacancy's holes can bond the anions around it in many ways. So further starting structures brought those anions together, or moved one towards the empty site. The most promising new structures, if any, were also relaxed in r²SCAN+rVV10, and count where it finds them clearly lower. A still lower one isn't ruled out.", "The remaining notes are on the crystal's structure and ground state.", "r²SCAN+rVV10 puts Cu's and Ag's filled d levels too high, so such a compound's gap is typically 0.6 to 1.1 eV too narrow, and can close."], "caution": "Some of these results are doubtful; see the notes after them.", "structure": {"cell": {"a": 8.347, "b": 8.773, "c": 6.051}, "sites": [["Ag", "2a", 0, 0, 0], ["Ag", "4c", 0.25, 0.25, 0.4981], ["Nb", "2a", 0, 0, 0.4995], ["Se", "4d", 0.2452, 0, 0.7348], ["S", "4e", 0, 0.2163, 0.2748]], "relaxed_in": "r²SCAN+rVV10", "starting_structure": "a calculated one from the Open Quantum Materials Database"}, "values": {"host_band_gap_eV": 2.28, "stable_charges": null, "transition_levels": [{"charges": "+1/0", "above_valence_band_eV": 0.26, "below_conduction_band_eV": 2.03}, {"charges": "0/-1", "above_valence_band_eV": 0.99, "below_conduction_band_eV": 1.3}, {"charges": "-1/-2", "above_valence_band_eV": null, "below_conduction_band_eV": null}, {"charges": "-2/-3", "above_valence_band_eV": null, "below_conduction_band_eV": null}, {"charges": "-3/-4", "above_valence_band_eV": null, "below_conduction_band_eV": null}], "formation_energy_with_fermi_level_at_valence_band_top_eV": {"+1": 2.21, "0": 2.47, "-1": 3.46, "-2": null, "-3": null, "-4": 9.24, "-5": 12.09}, "formation_energy_with_fermi_level_in_mid_gap_eV": 2.31, "growth_for_these_energies": {"favours_the_defect": "most", "chemical_potentials_from_elements_at_0_K_eV": {"Nb": -3.29}, "in_equilibrium_with": ["the phases into which the crystal would decompose, in its place", "solid AgSe₂ (structure by analogy)", "solid Ag₂Se from the Materials Project", "solid AgNb₃S₆ (structure by analogy)", "solid AgNbS₃ (structure by analogy)"]}, "opposite_growth": {"chemical_potentials_from_elements_at_0_K_eV": {"Nb": -3.05}, "in_equilibrium_with": ["the phases into which the crystal would decompose, in its place", "solid AgSe₂ (structure by analogy)", "solid Ag₂Se from the Materials Project", "solid NbSe₃ from the Materials Project"], "adds_to_formation_energy_eV": 0.23}, "unpaired_electrons": {"+1": 0, "0": 1, "-1": 0, "-2": 1, "-3": 0, "-4": 1}, "capture_of_a_carrier": {"charge_before": 0, "captures": "electron", "zero_phonon_line_eV": 1.3, "relaxation_energy_eV": 0.07, "mean_phonon_energy_meV": null, "huang_rhys_factor": null, "classical_barrier_to_nonradiative_capture_eV": null, "emission_peak_if_radiative_eV": 1.23, "emission_width_at_300_K_eV": 0.14}}, "ground_state": {"method": "r²SCAN+rVV10", "program": "our DFT code", "energy_above_hull_meV_per_atom": 60, "magnetic_order": "none"}, "notes_on_the_results": {"notes": ["Aligned by the mean electrostatic potential, HSE06's valence-band top lies 0.34 eV below r²SCAN+rVV10's, and its conduction-band bottom 0.30 eV above r²SCAN+rVV10's, whose gap is 1.64 eV with the supercell's settings. Unless it is said below, a deep level stays put while those edges move, so its depth changes by that edge's shift.", "The level (−1/−2) isn't settled, since if the localised hole comes out too deep, it comes out too near the valence band. The crossing (−1/−3) doesn't depend on that, and lies 2.00 eV above the valence-band top. The charges' crossing (−3/−4) lies 1.78 eV above the valence-band top.", "At a charge of −4, with one unpaired electron, one Ag atom nearby moves 1.0 Å towards the site, and then has 1 S at 2.42 Å and 1 Se at 2.53 Å, while 5 other Ag atoms move 0.8 to 0.9 Å towards the site. At a charge of −3, one S atom nearby moves 1.1 Å away from the site, and then has 3 Ag at 2.46 Å, while one other S atom moves 1.0 Å towards the site, and one S and one Se have formed a bond of 2.31 Å. At a charge of −1, one Se atom nearby moves 1.8 Å towards the site, and then has 2 S at 2.22 Å, while one other Se atom moves 1.3 Å away from the site. At a charge of 0, with one unpaired electron and 37% of the atoms' spin on one Se, one Se atom nearby moves 1.8 Å towards the site, and then has 2 S at 2.22 Å, while one other Se atom moves 1.1 Å away from the site. At a charge of +1, one Se atom nearby moves 2.3 Å, into the empty site, and then has 2 S at 2.20 Å and 1 Se at 2.35 Å. At a charge of −2 the defect has the localised hole. It is shared by two Se, which close from 4.26 to 3.76 Å and hold 29% and 23% of its orbital.", "These energies put the crystal 60 meV per atom above its competing phases of other formulas, so it is taken as level with them, which narrows the chemical potentials' range or fixes them.", "At a charge of 0 the defect can capture an electron from the conduction-band bottom, which frees 1.30 eV. The atoms then move, by 7.4 amu^½ Å in mass-weighted distance, and give 0.07 eV to phonons, so the emission peaks at 1.23 eV. They relax too little within the cell for the phonons' energy to be told from noise, but by a classical estimate the band is 0.14 eV wide at half its height at 300 K. As it came, that energy is 25 meV, for a Huang–Rhys factor of 2.6, which is only for information. The two states' parabolas cross 5.7 eV up, which is the classical barrier to capture without light. Any error in HSE06's gap passes into these energies. With so little relaxation the barrier can't be told from noise either. In our tests in GaN, this method's emission peaks were 0.15 to 0.9 eV too low.", "The closed shell at a charge of −3 came out unstable beside a stable open one, from whose structure it wasn't started. So a lower form or spin of it may have been missed, and its energy and levels aren't settled. With the Fermi level at the conduction-band bottom, Ag on Nb's site and a distant vacancy of Ag together cost 0.9 eV less, so there this vacancy may turn into such a pair. The closed shell at a charge of −5 didn't come out stable, but may be, since in r²SCAN the size correction and the valence-band top's move to HSE06's come to over two thirds of its level's height.", "These numbers aren't settled, and are only for information. The charges that came out stable are +1, 0, −1, −2 and −4. With the Fermi level at the valence-band top, the formation energy came out at 5.13 eV at a charge of +3, 5.22 eV at −2 and 7.46 eV at −3. Counted from the valence-band top, the runs put the level (−1/−2) at 1.76 eV and the level (−2/−4) at 2.01 eV.", "With the Fermi level at the valence-band top, the formation energy is 3.87 eV at a charge of +2. By these runs that charge is never stable, and in a larger cell the defect may not keep it.", "No growth is in equilibrium with so unstable a crystal. Its own atoms' chemical potentials are on average 0.06 eV higher than those that are used, and one element's may be many times that, which would shift the formation energies, but not the levels.", "The size correction reaches 6.8 eV, so the energy at a charge of −3, −4 and −5 is less sure. The level (+1/0) lies inside r²SCAN's own valence band, and would leave the gap if it moved with that edge to HSE06's. At a charge of +1 it has in effect become Se on Nb's site beside a vacancy of Se. No barrier to that change was calculated, so a plain vacancy may persist, with other levels. Only the nearest neighbours are listed, so longer bonds may be left out."]}, "run_times": {"this_property": ["Our DFT code, r²SCAN single point, 2 runs (8 atoms): 8 s (48 k-points) and 15 s (180 k-points) on 4 vCPUs (AMD EPYC).", "Our DFT code, r²SCAN single point with band energies, 3 runs (8 atoms, 48 k-points): from 15 s (bands at 7 k-points) to 20 s (bands at 70 k-points) on 4 vCPUs (AMD EPYC), summing to 52 s.", "Our DFT code, HSE06 single point with band energies (8 atoms, 54 k-points, bands at 4 k-points): 70 s on 16 vCPUs (AMD EPYC).", "Our DFT code, r²SCAN single point with band energies (8 atoms, 108 k-points, bands at 4 k-points): 11 s on 4 vCPUs (AMD EPYC).", "Our DFT code, r²SCAN DFPT Γ-point phonons, permittivity and Born charges with their ground state (8 atoms, 105 k-points, further k-points of its own for the field's response): 35 s on 16 vCPUs (AMD EPYC).", "pydefect, finite-size charge corrections, 90 runs: 2 to 3 s each on 4 vCPUs, summing to 3.2 min.", "Its runs, timed or not, include those on the perfect crystal, and any on an element, but not those behind its hull of competing phases."]}}